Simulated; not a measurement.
{"formula": "MnPd10", "space_group": "C2/m", "property": "relaxed structure and formation energy", "method": {"name": "r²SCAN", "program": "dft", "known_error": "On magnetic metals in our tests, it missed measured formation enthalpies by 0.08 eV per atom and volumes by 2% on average. Its competing phases and elements may have used any of our builds. Put on one zero, their energies agreed within 0.13 meV per atom in nine of ten, but about one magnetic run in fifty ended in another state."}, "notes": ["A learned potential took the relaxation's first steps, and DFT finished it. No distortion of lower symmetry was looked for, except any that an order of spins or orbitals brings, so the crystal may be unstable against one.", "The hull is built from a list of measured and predicted phases of these elements, in the same method. Most of those were relaxed by a learned potential and then loosely by DFT, which in a few left the potential's cell as it was.", "In our tests the cohesive energies of 22 transition metals missed by 0.4 eV per atom on average, and a compound carries its elements' errors in proportion.", "The states at the Fermi level are averaged over about 0.1 eV.", "A label such as Pd1 counts that element's sites, in the structure's order.", "Our list of phases has no other structure of this formula, so none was compared.", "r²SCAN can give a metal moments that are too large, or that the real one lacks, and can choose the wrong order."], "values": {"formation_energy_eV_per_atom": -0.144, "energy_above_hull_meV_per_atom": 0, "cohesive_energy_eV_per_atom": 4.17, "band_gap_eV": 0.0, "states_at_fermi_level_per_eV_per_atom": 0.98, "unenhanced_sommerfeld_coefficient_mJ_per_K2_per_mol_of_atoms": 2.31, "density_g_per_cm3": 11.32, "volume_Å3_per_atom": 14.93, "magnetic_order": "ferromagnetic", "kind_of_order_is_decided_in_this_method": true, "net_moment_μB_per_formula_unit": 7.75, "dimensions_of_bonding": 3, "is_polar": false, "nearest_neighbours_Å": {"Mn–Pd": 2.73, "Pd–Pd": 2.74}, "neighbours": {"Mn": "12 Pd (2 at 2.73, 2 at 2.74 and 8 at 2.75 Å) [cuboctahedron]", "Pd1": "1 Mn at 2.73 Å and 11 Pd at 2.74 to 2.81 Å [cuboctahedron]", "Pd2": "1 Mn at 2.74 Å and 11 Pd at 2.75 to 2.81 Å [cuboctahedron]", "Pd3": "12 Pd at 2.76 to 2.80 Å [cuboctahedron]", "Pd4": "10 Pd at 2.74 to 2.80 Å and 2 Mn at 2.75 Å [cuboctahedron]", "Pd5": "10 Pd at 2.74 to 2.80 Å and 2 Mn at 2.75 Å [cuboctahedron]"}, "shortest_distances_of_other_pairs_Å": {"Mn–Mn": 3.91}, "lowest_mixture_of_other_formulas": [{"formula": "MnPd7", "space_group": "Fm-3m", "share_of_atoms": 0.727, "formation_energy_eV_per_atom": -0.198, "structure_is_from": "OQMD"}, {"formula": "Pd", "share_of_atoms": 0.273}], "energy_above_that_mixture_meV_per_atom": 0}, "structure": {"cell": {"a": 14.097, "b": 3.907, "c": 6.181, "beta": 105.28}, "sites": [["Mn", "2a", 0, 0, 0], ["Pd", "4i", 0.0902, 0, 0.4482], ["Pd", "4i", 0.1807, 0, 0.9109], ["Pd", "4i", 0.2747, 0, 0.3655], ["Pd", "4i", 0.3653, 0, 0.8207], ["Pd", "4i", 0.4551, 0, 0.2708]], "relaxed_in": "r²SCAN", "before_relaxation": {"source": "a guess, made by putting other elements into another crystal's structure, and relaxing or resizing it with learned potentials", "space_group": "C2/m", "cell": {"a": 14.107, "b": 3.911, "c": 6.187, "beta": 105.23}, "sites": [["Mn", "2a", 0, 0, 0], ["Pd", "4i", 0.0896, 0, 0.4466], ["Pd", "4i", 0.1806, 0, 0.9096], ["Pd", "4i", 0.2746, 0, 0.3657], ["Pd", "4i", 0.3655, 0, 0.8227], ["Pd", "4i", 0.455, 0, 0.2714]]}}, "notes_on_the_results": {"notes": ["The formation energy is relative to antiferromagnetic δ-Mn (lower in r²SCAN than its usual form) and fcc Pd (ferromagnetic in r²SCAN, unlike the real metal; the moments lower that metal by about 10 meV per Pd atom).", "The relaxed crystal is itself among the listed phases, one built by analogy with a form of MnPd₈Pt₂."]}, "run_times": {"relaxation_and_ground_state": ["The learned potential PET-OMat, first guess at the structure, which DFT may not use (11 atoms): 11 s on 4 vCPUs (AMD EPYC).", "r²SCAN single point (11 atoms, 72 k-points, spin-polarised): 19 s on 4 vCPUs (AMD EPYC).", "r²SCAN single point, 16 runs (spin-polarised): from 10 s (11 atoms, 240 k-points, light settings) to 1.7 min (44 atoms, 160 k-points) on 16 vCPUs (AMD EPYC), summing to 7.5 min.", "r²SCAN relaxation, 3 runs (spin-polarised): from 23 s (11 atoms, 225 k-points, 5 steps) to 75 s (44 atoms, 60 k-points, 4 steps) on 16 vCPUs (AMD EPYC), summing to 2.1 min.", "r²SCAN single point with band energies (11 atoms, 640 k-points, bands at 372 k-points, spin-polarised): 47 s on 16 vCPUs (AMD EPYC).", "Together these used 2.8 vCPU-hours."]}}